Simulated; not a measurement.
{"formula": "SrGe2O5", "space_group": "Cmce", "property": "orbital make-up of the electronic states", "method": {"name": "r²SCAN, with Löwdin's projections of the states", "program": "our DFT code", "known_error": "In our tests on 61 crystals, our DFT code and VASP agreed within 0.05 eV on a centre and 1 point on a share nine times in ten, but another choice of orbitals often changes a share by 10 to 60% of itself, and typically moves a centre by 0.1 eV, or by 0.3 for an early metal's d and 0.7 for a metal's p."}, "notes": ["Our DFT code projects the states on free atoms' orbitals, made orthogonal by Löwdin's method, and our own script averages over energy, so counts and shares are approximate.", "A shell's centre is the mean energy of the middle 80% of its filled states, over all its element's atoms, and its marks are the means around their 10% and 90% points. Its count includes its share of the bonds, so a formally empty shell has one too.", "What a shell has below the lowest energy that is counted, as in the 2s bands of N, O and F, is left out, so its count can be short.", "Energies are from the valence-band top, and states are counted down to −12 eV, or −17 for Ge 4s. A shell may have gaps between its marks, so its centre is a mean and needn't be a level. Weight in a distant band can pull a mark far out, and the centre too.", "The shares of the highest filled and the lowest empty state are means over any states that are degenerate with them. Those within 0.3 eV can differ, since a flatter band nearby can outweigh that state.", "The rest of the states lies in shells that aren't named, such as most elements' outer s, or in no orbital, as between the atoms. At the lowest empty state it is so large that the named shells are a poor description. Most metals' empty p shells aren't projected on, so their neighbours' counts and shares take in part of that weight.", "The empty d shell of Sr is projected on for the shares, and not for the counts.", "The d shell of Sr is wide enough to take in part of the neighbours' states, so its weight in the filled states can be too high.", "The remaining notes are on the crystal's structure and ground state.", "The gap in r²SCAN is typically 20 to 30% too narrow, by our tests."], "values": {"filled_shells": {"Ge 4s": {"electrons_per_atom": 0.6, "centre_eV": -7.81, "lower_mark_eV": -9.1, "upper_mark_eV": -5.3}, "Ge 4p": {"electrons_per_atom": 1.0, "centre_eV": -4.71, "lower_mark_eV": -6.8, "upper_mark_eV": -2.8}, "O 2p": {"electrons_per_atom": 5.1, "centre_eV": -2.74, "lower_mark_eV": -6.2, "upper_mark_eV": -0.7}}, "shares_within_0.3_eV_of_the_valence_band_top_percent": {"O 2p": 98, "the rest": 1}, "shares_within_0.3_eV_of_the_conduction_band_bottom_percent": {"Ge 4s": 40, "O 2p": 12, "Ge 4p": 8, "Sr 4d": 1, "the rest": 39}, "shares_of_the_highest_filled_state_percent": {"O 2p": 98, "Sr 4d": 1, "the rest": 1}, "shares_of_the_lowest_empty_state_percent": {"Ge 4s": 41, "O 2p": 9, "Ge 4p": 8, "Sr 4d": 1, "the rest": 42}}, "structure": {"cell": {"a": 5.463, "b": 9.726, "c": 13.768}, "sites": [["Sr", "8f", 0, 0.162, 0.0833], ["Ge", "8f", 0, 0.0052, 0.6365], ["Ge", "8f", 0, 0.1735, 0.8214], ["O", "8e", 0.25, 0.2501, 0.25], ["O", "8f", 0, 0.0046, 0.7623], ["O", "8f", 0, 0.1672, 0.4059], ["O", "16g", 0.2419, 0.0935, 0.9126]], "relaxed_in": "r²SCAN", "starting_structure": "a calculated one from the Open Quantum Materials Database"}, "ground_state": {"method": "r²SCAN", "program": "our DFT code", "energy_above_hull_meV_per_atom": 19, "magnetic_order": "none"}, "notes_on_the_results": {"notes": ["The remaining notes are on the crystal's structure and ground state.", "Another structure of this formula, one built by analogy in space group P-1, lies 9 meV per atom below the crystal."]}, "run_times": {"this_property": ["Our DFT code, r²SCAN single point with density of states, 2 runs (32 atoms, 108 k-points, 576-point k-mesh for the density of states): 62 to 95 s each on 16 vCPUs (AMD EPYC).", "Of these, the runs added for the analysis of the shells (methods run: r²SCAN) used 17 vCPU-minutes.", "Of these, the runs added for the analysis of the band edges (methods run: r²SCAN) used 25 vCPU-minutes.", "A calculation may also rest on runs that weren't added for it."]}}